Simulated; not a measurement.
{"formula": "Ba2Rh3", "space_group": "Fdd2", "property": "electric field gradients and quadrupole couplings", "method": {"name": "r²SCAN", "program": "dft", "known_error": "In our tests on 74 crystals, none a known magnet or with a U, 83 quadrupole couplings lay typically 10% from the measured ones, but small ones can be far off, and in four salts with nearly degenerate d orbitals Fe's Mössbauer splittings were mostly 1.6 to 3 times too large."}, "notes": ["The gradients are for atoms at rest. Vzz is the tensor's principal value of largest size. A coupling is the size of eQVzz/h, for the isotope's tabulated quadrupole moment Q (Stone, IAEA, INDC(NDS)-0833, 2021). A site's number counts its element's sites in the structure's order.", "The gradients are those of the magnetic state, whose order, uneven filling of the orbitals or slight distortion can give a site a gradient or an asymmetry that the structure's symmetry forbids. Where it makes a site's atoms differ, the largest is given. An NQR line leaves out the hyperfine field of that order, which would split it."], "caution": "Some of these results are doubtful; see the notes after them.", "values": {"sites": {"Ba": {"Vzz_1e21_V_per_m2": 10.7, "asymmetry": 0.63, "Vzz_axis": "at 54° to its shortest bond (to Rh)", "isotope": "137Ba", "quadrupole_coupling_size_MHz": 61.2, "highest_NQR_line_MHz": 32.6}, "Rh1": {"Vzz_1e21_V_per_m2": 3.99, "asymmetry": 0.23}, "Rh2": {"Vzz_1e21_V_per_m2": -5.52, "asymmetry": 0.62}}}, "structure": {"cell": {"a": 9.835, "b": 16.442, "c": 6.051}, "sites": [["Ba", "16b", 0.084, 0.2048, 0], ["Rh", "8a", 0, 0, 0.2707], ["Rh", "16b", 0.09, 0.1253, 0.4705]], "relaxed_in": "r²SCAN", "starting_structure": "a calculated one from the Alexandria database"}, "ground_state": {"method": "r²SCAN", "program": "dft", "energy_above_hull_meV_per_atom": 37, "magnetic_order": "ferromagnetic", "kind_of_order_is_decided_in_this_method": false}, "notes_on_the_results": {"notes": ["At Rh1 and Rh2, a coarser mesh of k-points may change the gradient by up to a quarter, or by 0.04 × 10²¹ V/m² where it is small.", "The remaining notes are on the crystal's structure and ground state.", "The crystal lies 37 meV per atom above another structure of this formula, one from OQMD in space group Cmce.", "The magnetic order is undecided, since the lowest states are too close to rank with confidence. DFT often gives a metal weak moments that the real one lacks, so this one's may not be real."]}, "run_times": {"this_property": ["r²SCAN single point with electric field gradients, 2 runs (10 atoms, spin-polarised): 2.3 min (768 k-points) and 5.9 min (1,620 k-points) on 16 vCPUs (Intel Xeon)."]}}